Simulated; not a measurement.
{"formula": "Y8PtTe4Se3", "space_group": "R-3m", "property": "band gap", "method": {"name": "HSE06, without phonons or spin–orbit coupling, but for the values that name the coupling", "program": "dft", "known_error": "In our tests HSE06 closed several narrow gaps, of up to 0.3 eV, and an optical one of 0.75 eV. A zero can also be false where the real crystal has a lower symmetry."}, "notes": ["The calculation keeps the crystal's symmetry, so it could miss a gap that needs orbitals or charges to order, or atoms to pair."], "structure": {"cell": {"a": 8.406, "c": 20.978}, "sites": [["Y", "6c", 0, 0, 0.2579], ["Y", "18h", 0.158, 0.842, 0.0728], ["Pt", "3a", 0, 0, 0], ["Te", "3b", 0, 0, 0.5], ["Te", "9d", 0.5, 0, 0.5], ["Se", "9e", 0.5, 0, 0]], "relaxed_in": "r²SCAN+rVV10", "starting_structure": "a calculated one from the Alexandria database"}, "values": {"band_gap_eV": 0.0, "band_gap_with_spin_orbit_eV": 0.0}, "ground_state": {"method": "r²SCAN+rVV10", "program": "dft", "energy_above_hull_meV_per_atom": 18, "band_gap_eV": 0.0, "band_gap_with_spin_orbit_eV": 0.0, "magnetic_order": "none"}, "notes_on_the_results": {"notes": ["When HSE06 is made self-consistent with spin–orbit coupling, there is still no gap.", "The remaining notes are on the crystal's structure and ground state.", "Spin–orbit coupling takes the ground state's density of states at the Fermi level from 0.37 to 0.28 per eV per atom."]}, "run_times": {"this_property": ["HSE06 single point with band energies (16 atoms, 50 k-points, bands at 7 k-points): 95 s on 16 vCPUs (AMD EPYC).", "HSE06 single point (16 atoms, 50 k-points): 33 s on 16 vCPUs (AMD EPYC).", "r²SCAN+SOC single point with band energies (16 atoms, 4×4×4 k-mesh, with a search for the band edges over many further k-points): 23 s on 16 vCPUs (AMD EPYC).", "HSE06+SOC single point with band energies (16 atoms, 50 k-points, bands at 3 k-points): 12 min on 16 vCPUs (AMD EPYC).", "r²SCAN single point (16 atoms, 3×3×3 k-mesh): 11 s on 4 vCPUs (AMD EPYC).", "r²SCAN single point (16 atoms, 6×6×6 k-mesh): 11 s on 16 vCPUs (AMD EPYC).", "r²SCAN single point with band energies (16 atoms, 5×5×5 k-mesh, bands at 65 k-points): 22 s on 16 vCPUs (AMD EPYC).", "Together these used 4.0 vCPU-hours."]}}